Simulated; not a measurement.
{"material": "amorphous Ge₁₀Se₅₄Te₃₆", "family": "selector and phase-change alloys", "design": {"base": "Se", "second": "Ge", "second_percent": 10, "third": "Te", "third_percent": 36, "fourth": null, "fourth_percent": 0}, "nominal_atomic_percent": {"Ge": 10.0, "Se": 54.0, "Te": 36.0}, "method": "One cell of this glass, which learned potentials quenched from the melt and DFT then relaxed. One cell's values scatter about the glass's. The melts were cooled under a load, which was chosen to bring six trial glasses near their measured densities. So fast a quench leaves more disorder than a real glass has, and the composition may really crystallise or unmix. VASP then calculated the cells in r²SCAN+rVV10 at one k-point, without spin. A cell counts as relaxed if no force is over 0.15 eV/Å. A learned potential proposes how the ions follow a strain or a field, and directions in which it slides are pinned. That can leave one cell's modulus a fifth too high. The moduli are Voigt's averages, an upper bound. Neighbours are counted within 0.4 Å of the sum of their covalent radii but not across four-membered rings, and their means are over the atoms. The mean bond length averages each kind of bond's median. The formation energy is from the elements' crystals and molecules, whose runs had their own cutoff and k-meshes, with no correction. The electrons' responses are plain r²SCAN's. The spectrum is of independent electrons on a finer mesh, with the empty bands raised by HSE06's shift. Tauc's line is fitted where α is 100,000 to 400,000 per cm. The index is at 1550 nm, from that spectrum alone. The index leaves out the defects' absorption, below the Tauc gap or under 0.25 eV in r²SCAN. A nearly gapless cell's index can be a fifth from the others'.", "check_against_measurements": {"summary": "Against measurements on chalcogenide films and glasses, this method's mean error, and its root-mean-square error in a change, were: density 3% low and 4% (32 cases, and 1 with no value); Young's modulus 14% low and 20% (32 cases); index 7% high and 11% (18 cases); dielectric constant κ 4% high and 24% (8 cases, and 2 with no value); Tauc gap 22% low and 29% (27 cases). Over amorphous materials of all sorts, they were 1% high and 2% for 50 bond lengths, and 1% high and 13% for 53 coordination numbers. Between like materials the Tauc gap did no better than predicting no change. There were too few cases to judge dielectric constant κ. No formation energy or thermal conductivity was compared.", "properties": {"density": {"bar": "met", "least_change_taken_as_resolved": "10%"}, "Young's modulus": {"bar": "missed, with an error in a change of 20%, against a bar of 13% and 44% for predicting no change", "least_change_taken_as_resolved": "22%"}, "refractive index": {"bar": "missed, with an error in a change of 11%, against a bar of 3.5% and 22% for predicting no change", "least_change_taken_as_resolved": "13%"}, "mean bond length": {"bar": "missed, with an error in a change of 2.7% among films, against a bar of 2% and 22% for predicting no change", "least_change_taken_as_resolved": "4%"}, "mean coordination number": {"bar": "missed, with an error in a change of 13% (15% among films), against a bar of 10% and 69% for predicting no change", "least_change_taken_as_resolved": "17%"}}, "failed": {"Tauc gap, between like materials": "an error in a change of 29%, against a bar of 9% and 24% for predicting no change"}}, "atoms_in_the_cell": {"Ge": 10, "Se": 54, "Te": 36}, "density_g_per_cm3": 4.845, "youngs_modulus_gpa": 14.66, "mean_coordination": 2.34, "mean_bond_length_angstrom": 2.527, "formation_energy_ev_per_atom": -0.0, "bulk_modulus_gpa": 12.887, "shear_modulus_gpa": 5.594, "failures": [], "structure_from_the_learned_potential": {"cubic_cell_side_angstrom": 14.87, "positions_angstrom": {"Ge": [[4.556, 9.47, 7.899], [10.537, 9.449, 12.678], [13.727, 13.079, 2.262], [3.828, 7.877, 10.374], [6.61, 12.415, 7.982], [11.718, 11.439, 5.001], [8.498, 2.268, 12.068], [9.828, 4.691, 9.625], [14.204, 12.378, 13.713], [1.329, 4.704, 3.757]], "Se": [[3.489, 10.235, 5.867], [5.058, 12.868, 6.249], [7.091, 9.914, 14.055], [5.413, 7.415, 12.065], [10.871, 7.895, 3.069], [13.225, 9.552, 4.999], [4.623, 7.125, 8.252], [8.3, 6.504, 9.801], [5.203, 2.549, 0.424], [12.517, 4.31, 6.917], [10.075, 14.035, 13.424], [11.524, 12.421, 2.884], [0.209, 14.0, 7.533], [13.168, 5.574, 14.072], [1.445, 13.363, 13.038], [14.648, 6.453, 3.535], [5.668, 3.748, 6.487], [0.814, 3.39, 5.714], [5.555, 12.928, 10.066], [13.043, 13.992, 0.173], [6.303, 11.946, 0.172], [10.358, 5.079, 7.292], [0.517, 11.406, 1.924], [7.934, 4.29, 13.161], [9.097, 10.14, 10.857], [8.488, 2.717, 9.715], [3.407, 10.171, 9.861], [11.724, 4.179, 10.922], [10.61, 2.788, 2.517], [3.548, 5.539, 3.718], [9.498, 10.656, 5.486], [1.304, 3.294, 1.856], [10.468, 10.658, 14.711], [9.814, 7.189, 12.86], [6.86, 1.393, 2.979], [10.606, 1.418, 12.838], [6.819, 0.557, 12.423], [14.276, 10.346, 0.064], [12.75, 9.627, 11.791], [14.713, 14.595, 3.803], [9.203, 1.989, 6.081], [3.795, 13.658, 0.808], [3.923, 9.932, 2.179], [2.219, 14.314, 8.66], [4.193, 4.24, 14.051], [6.853, 10.053, 7.904], [13.074, 12.026, 11.656], [12.487, 11.064, 8.276], [8.598, 13.534, 7.639], [1.846, 8.585, 5.431], [1.728, 6.8, 10.625], [4.12, 3.142, 8.214], [12.207, 12.883, 6.811], [12.205, 0.709, 9.652]], "Te": [[8.791, 9.044, 1.084], [7.75, 12.396, 2.234], [13.721, 1.351, 7.702], [7.666, 7.062, 5.807], [2.087, 6.98, 14.64], [13.071, 6.287, 11.659], [5.553, 0.601, 9.583], [6.485, 6.853, 1.776], [4.544, 8.573, 14.271], [2.684, 2.058, 10.999], [13.786, 6.442, 7.734], [1.845, 0.313, 14.753], [14.639, 10.075, 7.063], [5.688, 8.815, 3.682], [9.981, 8.381, 9.233], [0.696, 3.801, 11.818], [1.331, 5.019, 7.592], [1.898, 8.22, 2.611], [13.691, 2.586, 2.068], [11.304, 1.644, 4.705], [1.803, 13.017, 4.408], [7.903, 5.368, 3.698], [12.336, 4.943, 2.794], [4.697, 3.821, 11.584], [8.433, 0.033, 1.442], [14.129, 0.03, 11.214], [10.304, 8.234, 5.492], [14.17, 1.928, 13.283], [4.112, 0.399, 7.13], [4.533, 3.201, 4.308], [0.883, 8.326, 12.539], [8.313, 13.43, 11.681], [7.663, 3.365, 0.706], [10.856, 6.442, 0.188], [3.947, 14.344, 3.193], [7.625, 0.075, 5.477]]}}, "structure_relaxed_by_dft": {"cubic_cell_side_angstrom": 14.865, "positions_angstrom": {"Ge": [[4.486, 9.466, 7.811], [10.507, 9.52, 12.596], [13.695, 13.047, 2.352], [3.739, 7.916, 10.307], [6.618, 12.386, 7.963], [11.719, 11.514, 5.124], [8.453, 2.335, 12.028], [9.74, 4.754, 9.574], [14.093, 12.34, 13.794], [1.428, 4.715, 3.757]], "Se": [[3.503, 10.19, 5.721], [5.091, 12.901, 6.253], [7.149, 9.95, 13.895], [5.378, 7.488, 11.951], [10.815, 8.095, 2.958], [13.233, 9.645, 5.048], [4.532, 7.121, 8.192], [8.301, 6.626, 9.827], [5.262, 2.454, 0.459], [12.407, 4.263, 6.902], [10.1, 14.122, 13.378], [11.483, 12.39, 2.953], [0.253, 13.936, 7.598], [13.089, 5.654, 14.033], [1.382, 13.227, 13.106], [14.731, 6.465, 3.479], [5.702, 3.628, 6.682], [0.756, 3.335, 5.61], [5.611, 12.876, 10.081], [12.998, 13.991, 0.267], [6.429, 11.973, 0.029], [10.27, 5.122, 7.252], [0.48, 11.372, 1.977], [7.89, 4.331, 13.197], [9.098, 10.207, 10.753], [8.348, 2.823, 9.679], [3.242, 10.18, 9.72], [11.647, 4.159, 10.829], [10.837, 2.547, 2.45], [3.686, 5.461, 3.868], [9.519, 10.746, 5.737], [1.48, 3.458, 1.724], [10.418, 10.808, 14.565], [9.754, 7.255, 12.842], [6.936, 1.346, 3.019], [10.592, 1.499, 12.713], [6.837, 0.558, 12.438], [14.151, 10.316, 0.164], [12.743, 9.602, 11.759], [14.646, 14.57, 3.903], [9.287, 1.95, 6.037], [3.765, 13.563, 0.884], [3.969, 9.968, 2.101], [2.245, 14.17, 8.794], [4.22, 4.138, 14.122], [6.797, 10.005, 7.914], [13.034, 12.027, 11.685], [12.56, 11.112, 8.357], [8.662, 13.438, 7.623], [1.862, 8.523, 5.347], [1.68, 6.785, 10.615], [4.009, 3.123, 8.305], [12.255, 12.969, 6.92], [12.257, 0.733, 9.656]], "Te": [[8.844, 9.075, 1.09], [7.694, 12.28, 2.23], [13.879, 1.327, 7.783], [7.645, 7.129, 5.721], [2.187, 6.964, 14.587], [12.931, 6.281, 11.609], [5.524, 0.585, 9.765], [6.586, 6.923, 1.727], [4.617, 8.636, 14.194], [2.546, 2.109, 11.032], [13.733, 6.394, 7.588], [1.917, 0.233, 14.719], [14.638, 10.082, 7.153], [5.673, 8.847, 3.662], [10.0, 8.451, 9.137], [0.572, 3.833, 11.925], [1.226, 4.894, 7.568], [1.945, 8.187, 2.519], [13.935, 2.586, 1.895], [11.413, 1.527, 4.734], [1.776, 13.031, 4.478], [7.906, 5.37, 3.655], [12.413, 4.77, 2.681], [4.665, 3.76, 11.628], [8.407, 14.808, 1.452], [14.109, 14.839, 11.277], [10.275, 8.312, 5.412], [14.086, 1.883, 13.35], [4.06, 0.391, 7.291], [4.615, 3.142, 4.465], [0.852, 8.27, 12.544], [8.384, 13.476, 11.635], [7.726, 3.29, 0.708], [10.813, 6.605, 0.213], [3.833, 14.389, 3.245], [7.696, 0.032, 5.485]]}}, "run_times": ["melt and quench on a learned NEP in LAMMPS, and an anneal on PET-MAD-S 1.6, 6 runs (100 atoms): 1,155 to 1,234 s each on 4 vCPUs (AMD EPYC).", "r²SCAN+rVV10 relaxation in VASP, 6 runs (100 atoms): 1,006 to 2,901 s each on 16 vCPUs (AMD EPYC, Intel Xeon).", "r²SCAN response to a field in VASP, 3 runs (100 atoms): 2,985 to 3,894 s each on 16 vCPUs (AMD EPYC).", "r²SCAN+rVV10 force constants in VASP, 3 runs (100 atoms): 829 to 1,130 s each on 16 vCPUs (AMD EPYC).", "r²SCAN+rVV10 elastic constants in VASP, 6 runs (100 atoms): 1,029 to 2,978 s each on 16 vCPUs (AMD EPYC, Intel Xeon).", "HSE06 levels in VASP, 4 runs (100 atoms): 256 to 391 s each on 16 vCPUs (AMD EPYC).", "r²SCAN optical spectrum in VASP, 4 runs (100 atoms): 498 to 1,191 s each on 16 vCPUs (AMD EPYC, Intel Xeon).", "r²SCAN response to a field in VASP, with no result: 193 s on 16 vCPUs (AMD EPYC)."]}